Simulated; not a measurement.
{"formula": "Ba4CoRe2O12", "space_group": "R-3m", "property": "orbital make-up of the electronic states", "method": {"name": "r²SCAN+U (U = 2.3 eV on Co), with Löwdin's projections of the states", "program": "our DFT code", "known_error": "In our tests on eleven compounds of Cr to Ni, VASP's U, which acts on other orbitals than our DFT code's, gave the d states 1 to 9 points more of the valence edge, in one made the lowest empty state another band's, and moved the d states' centre up by up to 0.4 eV and the anion's p down by up to 0.6 in the five where those were compared, while another choice of orbitals often changes a share by 10 to 60% of itself."}, "notes": ["Our DFT code projects the states on free atoms' orbitals, made orthogonal by Löwdin's method, and our own script averages over energy, so counts and shares are approximate.", "A shell's centre is the mean energy of the middle 80% of its filled states, over all its element's atoms, and its marks are the means around their 10% and 90% points. Its count includes its share of the bonds, so a formally empty shell has one too.", "What a shell has below the lowest energy that is counted, as in the 2s bands of N, O and F, is left out, so its count can be short.", "Energies are from the valence-band top, and states are counted down to −12 eV, or −17 for Ba 5p. A shell may have gaps between its marks, so its centre is a mean and needn't be a level. Weight in a distant band can pull a mark far out, and the centre too.", "The U lowers the filled states of the shell that it acts on and raises the empty ones, so these figures depend on its size.", "The shares of the highest filled and the lowest empty state are means over any states that are degenerate with them. Those within 0.3 eV can differ, since a flatter band nearby can outweigh that state.", "The rest of the states lies in shells that aren't named, such as most elements' outer s, or in no orbital, as between the atoms. Most metals' empty p shells aren't projected on, so their neighbours' counts and shares take in part of that weight.", "The empty d shell of Ba is projected on for the shares, and not for the counts.", "The d shell of Ba is wide enough to take in part of the neighbours' states, so its weight in the filled states can be too high.", "These states are calculated without spin–orbit coupling, which would split Ba 5p and Re 5d.", "The remaining notes are on the crystal's structure and ground state.", "In our tests on oxides, the gap in r²SCAN with a U missed measured ones by 0.5 eV on average, and was about as often too wide as too narrow.", "r²SCAN+U can choose the wrong magnetic order, or give one to a crystal that really has none."], "caution": "The crystal's structure or ground state is in some doubt; see the notes after the results.", "values": {"filled_shells": {"Ba 5p": {"electrons_per_atom": 5.9, "centre_eV": -10.97, "lower_mark_eV": -11.5, "upper_mark_eV": -9.4}, "Co 3d": {"electrons_per_atom": 7.1, "centre_eV": -2.73, "lower_mark_eV": -5.3, "upper_mark_eV": -0.3}, "Re 5d": {"electrons_per_atom": 3.8, "centre_eV": -5.36, "lower_mark_eV": -6.1, "upper_mark_eV": -4.5}, "O 2p": {"electrons_per_atom": 5.0, "centre_eV": -2.74, "lower_mark_eV": -5.6, "upper_mark_eV": -0.9}}, "shares_within_0.3_eV_of_the_valence_band_top_percent": {"Co 3d": 57, "O 2p": 40, "Ba 5d": 1, "Re 5d": 1, "the rest": 1}, "shares_within_0.3_eV_of_the_conduction_band_bottom_percent": {"Re 5d": 53, "O 2p": 32, "Ba 5d": 8, "Co 3d": 3, "the rest": 4}, "shares_of_the_highest_filled_state_percent": {"Co 3d": 56, "O 2p": 42, "Ba 5d": 1, "the rest": 1}, "shares_of_the_lowest_empty_state_percent": {"Re 5d": 45, "O 2p": 29, "Co 3d": 17, "Ba 5d": 5, "the rest": 4}, "other_spins_edge_below_the_valence_band_top_eV": 0.47, "other_spins_edge_above_the_conduction_band_bottom_eV": 0.08, "top_and_bottom_have_opposite_spins": false}, "structure": {"cell": {"a": 5.715, "c": 27.807}, "sites": [["Ba", "6c", 0, 0, 0.131], ["Ba", "6c", 0, 0, 0.2919], ["Co", "3a", 0, 0, 0], ["Re", "6c", 0, 0, 0.4192], ["O", "18h", 0.1562, 0.8438, 0.4541], ["O", "18h", 0.1567, 0.8433, 0.6229]], "relaxed_in": "r²SCAN+U (U = 2.3 eV on Co)", "starting_structure": "a calculated one from the Materials Project"}, "ground_state": {"method": "r²SCAN+U", "program": "our DFT code", "energy_above_hull_meV_per_atom": 0, "magnetic_order": "ferromagnetic", "kind_of_order_is_decided_in_this_method": false}, "notes_on_the_results": {"notes": ["The highest energy at which Ba 5p holds most of the states is −10.42 eV, and the next band begins 3.95 eV above that.", "The remaining notes are on the crystal's structure and ground state.", "The magnetic order is undecided, since the lowest states are too close to rank with confidence.", "The gap depends on the order: in r²SCAN+U and on the same k-points, another state, with opposed spins and no net moment, has a gap that is 0.11 eV wider.", "The electrons with a U may settle in several states, and this is the lowest that a search found in this cell."]}, "run_times": {"this_property": ["Our DFT code, r²SCAN+U single point with density of states, 2 runs (19 atoms, 5×5×5 k-mesh, 12×12×12 k-mesh for the density of states, spin-polarised): 65 to 68 s each on 16 vCPUs (AMD EPYC).", "Of these, the runs added for the analysis of the shells (methods run: r²SCAN+U) used 18 vCPU-minutes.", "Of these, the runs added for the analysis of the band edges (methods run: r²SCAN+U) used 17 vCPU-minutes.", "A calculation may also rest on runs that weren't added for it."]}}